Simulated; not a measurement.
{"material": "amorphous Si₅₄Al₃₀Ca₁₆ oxide", "family": "silicate glasses and oxynitrides", "design": {"base": "Si", "second": "Al", "second_percent": 30, "third": "Ca", "third_percent": 16, "fourth": null, "fourth_percent": 0, "nitrogen": 0}, "nominal_atomic_percent": {"Al": 11.15, "Ca": 5.95, "O": 62.83, "Si": 20.07}, "method": "One cell of this glass, which learned potentials quenched from the melt and DFT then relaxed. One cell's values scatter about the glass's. Springs kept the hot anions from pairing. So fast a quench leaves more disorder than a real glass has, and the composition may really crystallise or unmix. VASP then calculated the cells in r²SCAN+rVV10 at one k-point, without spin. A cell counts as relaxed if no force is over 0.15 eV/Å. A learned potential proposes how the ions follow a strain or a field, and directions in which it slides are pinned. That can leave one cell's modulus a fifth too high. The moduli are Voigt's averages, an upper bound. Neighbours are counted within 1.32 times the cation's usual distance to its three nearest anions, and their means are over the cations. The mean bond length averages each kind of bond's median. The formation energy is from the elements' crystals and molecules, whose runs had their own cutoff and k-meshes, with no correction. The electrons' responses are plain r²SCAN's. The spectrum is of independent electrons on a finer mesh, with the empty bands raised by HSE06's shift. Tauc's line is fitted where α is 30,000 to 200,000 per cm, and no gap is given where it ends well below the cells' lowest transitions. The index is at 633 nm, from ε∞ in a finite field, with that spectrum's dispersion.", "check_against_measurements": {"summary": "Against measurements on dense films and bulk glasses of oxides and oxynitrides, this method's mean error, and its root-mean-square error in a change, were: density 1% low and 5% (45 cases); Young's modulus 18% low and 21% (29 cases); index 1% high and 3% (34 cases); dielectric constant κ 3% low and 37% (76 cases); Tauc gap 13% low and 23% (31 cases, and 1 with no value). Over amorphous materials of all sorts, they were 1% high and 2% for 50 bond lengths, and 1% high and 13% for 53 coordination numbers. No formation energy or thermal conductivity was compared.", "properties": {"density": {"bar": "met", "least_change_taken_as_resolved": "12%"}, "Young's modulus": {"bar": "missed, with an error in a change of 21% (23% among films), against a bar of 11% and 64% for predicting no change", "least_change_taken_as_resolved": "26%"}, "refractive index": {"bar": "missed, with an error in a change of 4.1% among films, against a bar of 3.5% and 19% for predicting no change", "least_change_taken_as_resolved": "7%"}, "dielectric constant κ": {"bar": "missed, with an error in a change of 37% (45% among films), against a bar of 15% and 90% for predicting no change", "least_change_taken_as_resolved": "57%"}, "Tauc gap": {"bar": "missed, with an error in a change of 23%, against a bar of 9% and 39% for predicting no change", "least_change_taken_as_resolved": "26%"}, "mean bond length": {"bar": "missed, with an error in a change of 2.7% among films, against a bar of 2% and 22% for predicting no change", "least_change_taken_as_resolved": "4%"}, "mean coordination number": {"bar": "missed, with an error in a change of 13% (15% among films), against a bar of 10% and 69% for predicting no change", "least_change_taken_as_resolved": "17%"}}}, "atoms_in_the_cell": {"Al": 10, "Ca": 6, "O": 61, "Si": 20}, "density_g_per_cm3": 2.623, "youngs_modulus_gpa": 80.449, "mean_coordination": 4.361, "mean_bond_length_angstrom": 1.852, "formation_energy_ev_per_atom": -3.109, "bulk_modulus_gpa": 64.927, "shear_modulus_gpa": 31.098, "failures": [], "structure_from_the_learned_potential": {"cubic_cell_side_angstrom": 10.93, "positions_angstrom": {"Al": [[7.709, 3.167, 1.466], [6.226, 4.854, 9.171], [3.332, 4.5, 4.469], [4.902, 9.5, 2.114], [9.479, 9.982, 10.636], [10.094, 3.648, 5.335], [10.334, 8.686, 2.65], [2.665, 8.176, 9.274], [8.049, 10.292, 8.182], [3.587, 1.291, 4.826]], "Ca": [[9.998, 6.969, 5.239], [10.706, 0.068, 5.237], [8.296, 6.884, 9.268], [2.642, 7.291, 1.82], [3.02, 10.911, 7.993], [5.603, 10.654, 9.977]], "O": [[0.58, 9.878, 3.178], [8.495, 10.929, 3.921], [0.068, 6.379, 9.01], [9.434, 2.168, 4.709], [4.763, 4.524, 3.204], [4.708, 0.045, 1.103], [7.91, 10.285, 9.92], [7.464, 2.261, 2.896], [8.934, 8.437, 3.732], [9.592, 0.002, 7.522], [8.884, 4.623, 6.185], [6.624, 0.214, 7.687], [6.437, 6.264, 2.143], [3.888, 9.347, 9.391], [9.455, 2.343, 8.614], [6.723, 5.125, 4.719], [6.146, 3.796, 0.999], [0.274, 8.795, 5.709], [6.635, 5.422, 7.534], [10.659, 4.943, 4.266], [0.328, 7.15, 2.962], [9.906, 8.51, 9.671], [7.912, 4.414, 9.481], [6.935, 1.545, 5.376], [7.866, 6.967, 5.978], [8.834, 4.504, 1.705], [5.337, 7.72, 6.562], [1.049, 6.532, 6.68], [1.227, 4.264, 8.232], [4.516, 0.628, 6.18], [6.237, 6.343, 10.295], [7.058, 9.346, 5.35], [1.752, 8.895, 7.888], [2.264, 5.517, 3.478], [5.67, 2.651, 7.345], [3.844, 5.528, 5.793], [9.682, 9.305, 1.236], [3.041, 2.68, 7.469], [2.314, 0.673, 2.089], [4.919, 7.056, 4.074], [4.304, 1.349, 9.232], [10.559, 0.284, 10.018], [1.483, 7.89, 10.722], [3.024, 2.892, 4.741], [3.773, 2.731, 1.423], [2.194, 0.159, 4.71], [8.262, 2.285, 0.071], [6.493, 9.437, 2.803], [4.815, 8.022, 1.052], [0.557, 4.86, 1.685], [3.239, 9.287, 2.84], [2.716, 6.494, 8.737], [0.934, 1.425, 8.059], [2.914, 8.056, 5.639], [4.207, 5.513, 0.946], [7.562, 8.609, 7.84], [9.991, 6.509, 0.36], [0.581, 2.993, 6.088], [4.723, 4.029, 9.273], [4.547, 1.023, 3.396], [10.262, 3.973, 10.472]], "Si": [[7.693, 9.499, 3.845], [10.36, 0.984, 8.61], [8.932, 3.211, 9.88], [4.412, 2.713, 8.412], [5.51, 6.577, 0.793], [5.972, 1.223, 6.621], [8.021, 1.56, 4.185], [2.086, 10.424, 3.205], [7.462, 5.362, 6.171], [6.873, 8.197, 6.447], [4.695, 4.034, 1.548], [5.822, 5.791, 3.562], [10.92, 7.419, 10.267], [4.2, 7.076, 5.588], [3.867, 1.174, 1.947], [10.098, 4.919, 0.836], [0.687, 5.55, 3.139], [1.363, 5.854, 8.168], [1.502, 8.143, 6.477], [1.441, 2.889, 7.423]]}}, "structure_relaxed_by_dft": {"cubic_cell_side_angstrom": 10.904, "positions_angstrom": {"Al": [[7.694, 3.156, 1.454], [6.211, 4.861, 9.15], [3.327, 4.487, 4.464], [4.888, 9.485, 2.106], [9.46, 9.973, 10.622], [10.073, 3.636, 5.324], [10.306, 8.658, 2.652], [2.668, 8.158, 9.25], [8.037, 10.252, 8.165], [3.583, 1.287, 4.822]], "Ca": [[9.956, 6.938, 5.203], [10.693, 0.08, 5.231], [8.295, 6.872, 9.253], [2.641, 7.273, 1.81], [3.012, 10.886, 7.978], [5.604, 10.63, 9.958]], "O": [[0.572, 9.848, 3.184], [8.482, 10.894, 3.924], [0.063, 6.372, 8.994], [9.409, 2.163, 4.696], [4.747, 4.511, 3.194], [4.688, 0.048, 1.091], [7.894, 10.254, 9.902], [7.443, 2.232, 2.868], [8.9, 8.4, 3.721], [9.575, 10.894, 7.506], [8.874, 4.619, 6.177], [6.623, 0.214, 7.673], [6.433, 6.251, 2.14], [3.893, 9.328, 9.363], [9.444, 2.35, 8.566], [6.708, 5.078, 4.706], [6.134, 3.788, 0.992], [0.243, 8.775, 5.696], [6.605, 5.423, 7.514], [10.644, 4.919, 4.254], [0.326, 7.129, 2.961], [9.896, 8.512, 9.646], [7.9, 4.421, 9.449], [6.915, 1.549, 5.359], [7.824, 6.945, 5.939], [8.821, 4.489, 1.712], [5.3, 7.714, 6.568], [1.034, 6.511, 6.659], [1.201, 4.249, 8.218], [4.507, 0.63, 6.175], [6.231, 6.337, 10.272], [7.019, 9.325, 5.338], [1.745, 8.871, 7.868], [2.274, 5.511, 3.473], [5.668, 2.655, 7.338], [3.83, 5.509, 5.791], [9.663, 9.277, 1.237], [3.043, 2.69, 7.462], [2.294, 0.668, 2.085], [4.921, 7.041, 4.078], [4.302, 1.348, 9.218], [10.531, 0.308, 10.008], [1.497, 7.878, 10.698], [3.012, 2.881, 4.737], [3.75, 2.73, 1.408], [2.194, 0.152, 4.709], [8.241, 2.279, 0.05], [6.476, 9.422, 2.788], [4.808, 8.014, 1.049], [0.576, 4.847, 1.673], [3.235, 9.259, 2.835], [2.712, 6.478, 8.71], [0.942, 1.41, 8.03], [2.887, 8.037, 5.607], [4.195, 5.512, 0.943], [7.544, 8.575, 7.827], [9.97, 6.5, 0.365], [0.581, 2.974, 6.069], [4.711, 4.032, 9.273], [4.531, 1.02, 3.384], [10.245, 3.963, 10.444]], "Si": [[7.669, 9.471, 3.838], [10.34, 0.983, 8.585], [8.916, 3.212, 9.839], [4.408, 2.718, 8.406], [5.505, 6.572, 0.794], [5.965, 1.224, 6.612], [8.001, 1.551, 4.17], [2.078, 10.39, 3.205], [7.439, 5.338, 6.158], [6.841, 8.173, 6.435], [4.678, 4.027, 1.538], [5.814, 5.77, 3.557], [10.902, 7.416, 10.251], [4.179, 7.06, 5.581], [3.846, 1.175, 1.934], [10.082, 4.908, 0.835], [0.698, 5.532, 3.132], [1.354, 5.838, 8.15], [1.48, 8.124, 6.455], [1.443, 2.882, 7.403]]}}, "run_times": ["melt and quench on the learned potential PET-MAD-S 1.6 (with VASP's single points, to correct its pressure), 6 runs (97 to 102 atoms): 2,595 to 10,487 s each on 4 vCPUs (AMD EPYC, Intel Xeon).", "r²SCAN+rVV10 relaxation in VASP, 6 runs (97 to 102 atoms): 289 to 814 s each on 16 vCPUs (AMD EPYC, Intel Xeon).", "r²SCAN response to a field in VASP, 4 runs (97 to 102 atoms): 1,074 to 1,796 s each on 16 vCPUs (AMD EPYC, Intel Xeon).", "r²SCAN response to a field in VASP (again, by damped steps, as the Born charges had missed their sum rule), 3 runs (97 to 102 atoms): 1,246 to 2,837 s each on 16 vCPUs (AMD EPYC, Intel Xeon).", "r²SCAN+rVV10 force constants in VASP, 4 runs (97 to 102 atoms): 571 to 1,074 s each on 16 vCPUs (AMD EPYC).", "r²SCAN+rVV10 elastic constants in VASP, 6 runs (97 to 102 atoms): 757 to 1,433 s each on 16 vCPUs (AMD EPYC).", "HSE06 levels in VASP, 4 runs (97 to 102 atoms): 175 to 232 s each on 16 vCPUs (AMD EPYC, Intel Xeon).", "r²SCAN optical spectrum in VASP, 4 runs (97 to 102 atoms): 424 to 773 s each on 16 vCPUs (AMD EPYC, Intel Xeon)."]}